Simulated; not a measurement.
{"formula": "Mg8Ag2In", "space_group": "Imm2", "property": "Bader charges", "method": {"name": "r²SCAN, with Bader's analysis of the density", "program": "our DFT code", "known_error": "In our tests on over 100 crystals, our DFT code's and VASP's mean charges of an element differed by 0.01 e in the median, and by about 0.3 e at most, in perchlorates, where our DFT code's match a calculation with all the electrons."}, "notes": ["Sites are numbered by element in the order of the structure's list, and are given only where an element's atoms differ by 0.05 e or more.", "A Bader charge is not an oxidation state: in a salt it's usually smaller, and in an alloy it also counts how the atoms share the space.", "Our own script averages the atoms' charges, and gives any maximum of the density on a bond between two like atoms of a non-metal or metalloid to those atoms.", "Electrons between the atoms, as in an electride, count as an atom's unless the density has a maximum there."], "structure": {"cell": {"a": 4.737, "b": 14.146, "c": 6.926}, "sites": [["Mg", "2a", 0, 0, 0], ["Mg", "2b", 0, 0.5, 0.2105], ["Mg", "4d", 0, 0.1647, 0.6858], ["Mg", "4d", 0, 0.2034, 0.1419], ["Mg", "4d", 0, 0.3794, 0.8444], ["Ag", "4d", 0, 0.3404, 0.4419], ["In", "2a", 0, 0, 0.421]], "relaxed_in": "r²SCAN", "starting_structure": "a calculated one from the Alexandria database"}, "values": {"mean_charges_e": {"Mg": 1.33, "Ag": -3.66, "In": -3.3}, "charges_of_unlike_sites_e": {"Mg1": 1.32, "Mg2": 1.35, "Mg3": 1.41, "Mg4": 1.27, "Mg5": 1.29}, "mean_basin_volumes_Å3": {"Mg": 9.1, "Ag": 52.4, "In": 54.4}}, "ground_state": {"method": "r²SCAN", "program": "our DFT code", "energy_above_hull_meV_per_atom": 34, "magnetic_order": "none"}, "notes_on_the_results": {"notes": ["The remaining notes are on the crystal's structure and ground state.", "The crystal's relaxation began in space group C2 with 11 atoms in the primitive cell, and ended within 0.03 Å of the higher symmetry of space group Imm2."]}, "run_times": {"this_property": ["Our DFT code, r²SCAN single point with Bader charges (11 atoms, 384 k-points): 24 s on 16 vCPUs (AMD EPYC)."]}}